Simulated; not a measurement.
{"formula": "C12H19N3O4", "space_group": "Pc", "property": "relaxed structure and formation energy", "method": {"name": "r²SCAN+rVV10", "program": "dft", "known_error": "On molecular and organic crystals with hydrogen in our tests, none with a Hubbard U, it put 14 formation energies 0.1 eV per atom below their measured enthalpies, and made volumes 5% too small, on average. Its competing phases and elements may have used any of our builds. Put on one zero, their energies agreed within 0.13 meV per atom in nine of ten, but about one magnetic run in fifty ended in another state."}, "notes": ["The hull is built from a list of measured and predicted phases of these elements, in the same method. Most of those were relaxed by a learned potential and then loosely by DFT, which in a few left the potential's cell as it was.", "The formation energy leaves out zero-point energy, which matters with so much hydrogen, and in our tests those of compounds rich in N–H bonds lay 0.06 to 0.19 eV per atom below their measured enthalpies.", "The cohesive energy is relative to free atoms, and not to free molecules.", "An organic compound can lie far above the hull and still keep, since its bonds change only over high barriers.", "The groups are judged by their atoms' distances, and leave out bonds to metals.", "A label such as C1 counts that element's sites, in the structure's order.", "The formation energy is relative to graphite, H₂ molecules, O₂ molecules and N₂ molecules.", "Our list of phases has no other structure of this formula, so none was compared.", "In a crystal of molecules, the gap in r²SCAN+rVV10 was typically 35 to 45% narrower than by G₀W₀ in our tests."], "values": {"formation_energy_eV_per_atom": -0.265, "energy_above_hull_meV_per_atom": 209, "cohesive_energy_eV_per_atom": 4.55, "band_gap_eV": 2.13, "gap_is_direct": false, "least_direct_gap_eV": 2.2, "density_g_per_cm3": 1.37, "volume_Å3_per_atom": 8.57, "magnetic_order": "none", "covalent_groups_of_non_metals_per_formula_unit": {"C8H12N3O2": 1, "C4H7O2": 1}, "dimensions_of_bonding": 0, "is_polar": true, "nearest_neighbours_Å": {"H–N": 1.02, "C–H": 1.08, "O–N": 1.24, "C–O": 1.26, "C–N": 1.35}, "neighbours": {"C1, C2, C5 and C11": "1 H at 1.08 to 1.09 Å and 2 C at 1.37 to 1.42 Å (C–C–C 120 to 121°)", "C3 and C12": "2 C at 1.40 to 1.42 Å and 1 N at 1.35 to 1.42 Å", "C4": "2 O at 1.26 Å (123° apart) and 1 C at 1.52 Å", "C6 and C7": "2 H at 1.09 to 1.10 Å (106° apart) and 2 C at 1.52 Å (C–C–C 112 to 116°)", "C8 and C10": "2 H at 1.09 Å (107 to 109° apart), 1 N at 1.45 to 1.49 Å and 1 C at 1.52 Å (N–C–C 111 to 114°)", "C9": "3 H at 1.09 Å and 1 C at 1.52 Å", "H1, H2, H3, H4, H5, H6, H7, H8, H9, H11, H12, H13, H14, H17 and H19": "1 C at 1.08 to 1.10 Å", "H10 and H15": "1 N at 1.02 to 1.04 Å, facing 1 O at 1.78 to 1.88 Å (N–H···O 163 to 173°)", "H16 and H18": "1 N at 1.05 Å, facing 1 O at 1.69 Å (N–H···O 168 to 173°)", "O1 and O4": "1 C at 1.26 Å", "O2 and O3": "1 N at 1.24 Å", "N1": "2 O at 1.24 Å (122° apart) and 1 C at 1.42 Å", "N2": "3 H (1 at 1.04 and 2 at 1.05 Å) and 1 C at 1.49 Å", "N3": "1 H at 1.02 Å and 2 C at 1.35 and 1.45 Å (C–N–C 126°)"}, "lowest_mixture_of_other_formulas": [{"formula": "NH3·H2O", "space_group": "Pbca", "share_of_atoms": 0.553, "formation_energy_eV_per_atom": -0.675}, {"formula": "C", "share_of_atoms": 0.303}, {"formula": "H2O", "space_group": "R-3", "share_of_atoms": 0.079, "formation_energy_eV_per_atom": -1.067, "structure_is_from": "the Materials Project"}, {"formula": "CH4", "space_group": "I-43m", "share_of_atoms": 0.066, "formation_energy_eV_per_atom": -0.258, "structure_is_from": "the Materials Project"}], "energy_above_that_mixture_meV_per_atom": 209}, "structure": {"cell": {"a": 4.715, "b": 12.464, "c": 11.231, "beta": 99.24}, "sites": [["C", "2a", 0, 0.0131, 0], ["C", "2a", 0.0724, 0.2266, 0.9379], ["C", "2a", 0.1666, 0.0399, 0.9121], ["C", "2a", 0.1453, 0.4643, 0.6022], ["C", "2a", 0.2055, 0.1474, 0.8827], ["C", "2a", 0.3059, 0.3677, 0.565], ["C", "2a", 0.5303, 0.3196, 0.663], ["C", "2a", 0.5796, 0.2708, 0.165], ["C", "2a", 0.6361, 0.2112, 0.6258], ["C", "2a", 0.7123, 0.3018, 0.2925], ["C", "2a", 0.8705, 0.0922, 0.0577], ["C", "2a", 0.8997, 0.2014, 0.0267], ["H", "2a", 0.0985, 0.3102, 0.9146], ["H", "2a", 0.1461, 0.3069, 0.5301], ["H", "2a", 0.3391, 0.1657, 0.8157], ["H", "2a", 0.4382, 0.3122, 0.746], ["H", "2a", 0.391, 0.3212, 0.137], ["H", "2a", 0.4052, 0.3928, 0.4876], ["H", "2a", 0.461, 0.1529, 0.6095], ["H", "2a", 0.5032, 0.1885, 0.1666], ["H", "2a", 0.5609, 0.2814, 0.3526], ["H", "2a", 0.5868, 0.4609, 0.267], ["H", "2a", 0.7113, 0.375, 0.684], ["H", "2a", 0.8017, 0.1782, 0.6951], ["H", "2a", 0.7467, 0.0696, 0.1271], ["H", "2a", 0.7244, 0.2182, 0.5419], ["H", "2a", 0.8184, 0.359, 0.0538], ["H", "2a", 0.8363, 0.4435, 0.3918], ["H", "2a", 0.9122, 0.2583, 0.3213], ["H", "2a", 0.9384, 0.4409, 0.2555], ["H", "2a", 0.9756, 0.0702, 0.5227], ["O", "2a", 0.2272, 0.4942, 0.2047], ["O", "2a", 0.2465, 0.1372, 0.3733], ["O", "2a", 0.4568, 0.0162, 0.2787], ["O", "2a", 0.9326, 0.4989, 0.5293], ["N", "2a", 0.297, 0.0419, 0.3514], ["N", "2a", 0.7717, 0.4189, 0.302], ["N", "2a", 0.7726, 0.2825, 0.0779]], "relaxed_in": "r²SCAN+rVV10", "before_relaxation": {"source": "a measured one from the Crystallography Open Database", "space_group": "Pc", "cell": {"a": 4.868, "b": 12.559, "c": 11.387, "beta": 99.52}, "sites": [["C", "2a", 0, 0.0155, 0], ["C", "2a", 0.0669, 0.2246, 0.9428], ["C", "2a", 0.1557, 0.0426, 0.9163], ["C", "2a", 0.1591, 0.4669, 0.6018], ["C", "2a", 0.1925, 0.1466, 0.8894], ["C", "2a", 0.3328, 0.3772, 0.5669], ["C", "2a", 0.5011, 0.3162, 0.663], ["C", "2a", 0.6009, 0.2715, 0.1694], ["C", "2a", 0.6395, 0.2169, 0.6284], ["C", "2a", 0.7308, 0.3045, 0.2917], ["C", "2a", 0.8752, 0.0942, 0.058], ["C", "2a", 0.9033, 0.2003, 0.0291], ["H", "2a", 0.0895, 0.2953, 0.9218], ["H", "2a", 0.2093, 0.3278, 0.5183], ["H", "2a", 0.3051, 0.1642, 0.8338], ["H", "2a", 0.3821, 0.2967, 0.72], ["H", "2a", 0.4364, 0.3147, 0.1444], ["H", "2a", 0.4575, 0.4063, 0.5169], ["H", "2a", 0.5015, 0.1701, 0.5861], ["H", "2a", 0.5412, 0.198, 0.1717], ["H", "2a", 0.6112, 0.2831, 0.3478], ["H", "2a", 0.6207, 0.456, 0.2662], ["H", "2a", 0.6447, 0.363, 0.7037], ["H", "2a", 0.7328, 0.1818, 0.6987], ["H", "2a", 0.7719, 0.0757, 0.1167], ["H", "2a", 0.7727, 0.2352, 0.5783], ["H", "2a", 0.8217, 0.341, 0.0642], ["H", "2a", 0.8407, 0.443, 0.3792], ["H", "2a", 0.908, 0.2683, 0.3135], ["H", "2a", 0.9347, 0.441, 0.2562], ["H", "2a", 0.9772, 0.0558, 0.5185], ["O", "2a", 0.2277, 0.4927, 0.2038], ["O", "2a", 0.2452, 0.1325, 0.3757], ["O", "2a", 0.4347, 0.0111, 0.2824], ["O", "2a", 0.9537, 0.4973, 0.5294], ["N", "2a", 0.2883, 0.0392, 0.3534], ["N", "2a", 0.7765, 0.4218, 0.3003], ["N", "2a", 0.7825, 0.2814, 0.0823]]}}, "measured": ["The calculation began from the structure of COD 4001516 (Prakash and Radhakrishnan, Chemistry of Materials, 2006, doi:10.1021/cm052607q)."], "notes_on_the_results": {"notes": ["DFT reaches this structure both by itself and after a learned potential has taken the relaxation's first steps. No distortion of lower symmetry was looked for, except any that an order of spins or orbitals brings, so the crystal may be unstable against one.", "Its volume ends 5% smaller than in the measured structure from which it began. The calculation leaves out thermal and zero-point expansion.", "The strongest bonds, judged by their lengths, form separate C₈H₁₂O₂N₃ and C₄H₇O₂ groups, and the shortest contact between those is H–O at 1.69 Å. Between atoms other than H it is O–N at 2.73 Å.", "No moments survive from a start with parallel spins.", "The band gap is indirect, from the zone-boundary point k = (0.5, 0, 0) to Γ. The least direct gap lies at the zone-boundary point k = (0.5, 0.5, 0). Here k is in the reciprocal axes of the conventional cell."]}, "run_times": {"relaxation_and_ground_state": ["The learned potential PET-MAD, first guess at the structure, which DFT may not use (76 atoms): 49 s on 4 vCPUs (Intel Xeon).", "r²SCAN+rVV10 single point, 2 runs (76 atoms, 20 k-points, spin-polarised): 39 to 40 s each on 16 vCPUs.", "r²SCAN+rVV10 relaxation, 3 runs (76 atoms): from 40 s (72 k-points, 2 steps) to 76 s (12 k-points, 12 steps) on 16 vCPUs (Intel Xeon), summing to 3.1 min.", "r²SCAN+rVV10 single point with band energies, 2 runs (76 atoms, 20 k-points): 25 s (bands at 36 k-points) and 50 s (bands at 64 k-points) on 16 vCPUs (AMD EPYC).", "Together these used 94 vCPU-minutes."]}}